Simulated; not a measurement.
{"formula": "Cd2GeP4", "space_group": "Pnma", "property": "doping limits", "method": {"name": "r²SCAN supercells of the charged native defects, at one k-point, corrected for their size, and set against HSE06's band edges", "program": "VASP 6.6.1, with our DFT code for the band edges and the permittivity, and pydefect 0.10.1 for the correction", "known_error": "Where two crystals' limits differed by 0.75 eV or more, the one with the lower value had reached the higher measured carrier density in 26 of 26 p-type pairs, mostly against three oxides, and 36 of 47 n-type ones, and in wide gaps the limits can be too hopeful by 0.7 eV or more."}, "notes": ["A limit is the Fermi level at which the first of these native defects costs nothing, and says nothing of whether a dopant dissolves or is shallow."], "values": {"host_band_gap_eV": 1.26, "p_type_limit_above_valence_band_eV": -0.37, "n_type_limit_below_conduction_band_eV": 0.14, "growth_for_these_limits": "the best for each doping"}, "structure": {"cell": {"a": 7.056, "b": 7.043, "c": 12.35}, "sites": [["Cd", "8d", 0.0914, 0.0185, 0.1331], ["Ge", "4c", 0.418, 0.25, 0.9206], ["P", "4c", 0.0959, 0.25, 0.4168], ["P", "4c", 0.0992, 0.25, 0.9621], ["P", "8d", 0.0433, 0.5151, 0.6708]], "relaxed_in": "r²SCAN", "starting_structure": "a guess, made by putting other elements into another crystal's structure, and relaxing or resizing it with learned potentials"}, "ground_state": {"method": "r²SCAN", "program": "our DFT code", "energy_above_hull_meV_per_atom": 31, "magnetic_order": "none"}, "notes_on_the_results": {"notes": ["The limits are from vacancies of Cd, Ge and P; the vacancy of a whole P₃ group; interstitial Cd, Ge and P; the antisites Cd on Ge, Cd on P, Ge on Cd, Ge on P, P on Cd and P on Ge. Net charges are in brackets, with any spin. The elements' usual charges are no guide here, so each is taken with its electrons paired at growing charges of both signs, up to one that is too great for it, and beyond 4 only as far as its ions' full charges lead. Unpaired electrons are tried where one of those states has a level for them. A listed state needn't be the defect's stable one anywhere in the gap, and at a high charge may include carriers that the host traps beside it. A defect that rebuilds its bonds in a way that wasn't calculated may cost less, which would make a limit too hopeful. No group was calculated as an interstitial. The supercell has 56 atoms, and its images lie 10.0 Å apart. There, at one mean-value k-point, away from Γ, VASP relaxed 202 defect structures with PBEsol, and then, with r²SCAN, each defect's best at each charge that it held. A relaxation stops, often at its first step in the second functional, once it is predicted to gain under 4 meV more in the first or 8 meV in the second, and that gain is counted. One that runs out of steps may have up to 50 meV left. The size correction (after Kumagai and Oba) uses a static permittivity of 13.5 to 15.4 by axis.", "Aligned by the mean electrostatic potential, HSE06's valence-band top lies 0.24 eV below r²SCAN's, and its conduction-band bottom 0.16 eV above r²SCAN's, whose gap is 0.87 eV with the supercell's settings. The chemical potentials are bounded by the crystal's competing phases, calculated in our DFT code with r²SCAN at 0 K. Any lower form of its own formula is ignored. These energies put the crystal 31 meV per atom above its competing phases of other formulas, so it is taken as level with them, which narrows the chemical potentials' range or fixes them.", "p-type limit: −0.37 eV, counted from the valence-band top into the gap, and so inside the band. Only with the Fermi level there would P on Ge (+) cost nothing. This is with chemical potentials, counted from the elements at 0 K, of −0.07 eV for Cd, −0.07 eV for Ge and −0.27 eV for P, in equilibrium with solid CdP₂ from the Materials Project, solid CdGeP₂ from the Materials Project and solid Cd₃P₂ from the Materials Project.", "In that growth, with the Fermi level at the valence-band top, the formation energies, in the order in which the donors would pin it, are 0.37 eV for P on Ge (+), 1.00 eV for the Ge vacancy (2+), 1.21 eV for interstitial Cd (2+), 1.51 eV for Ge on Cd (2+), 2.51 eV for Cd on P (3+), 0.94 eV for the P vacancy (+), 2.01 eV for Cd on P (2+, spin 1/2), 2.32 eV for interstitial Ge (2+), 1.27 eV for Ge on P (+), 3.98 eV for interstitial P (3+), 1.34 eV for the Ge vacancy (+, spin 1/2), 1.47 eV for Ge on Cd (+, spin 1/2), 1.68 eV for Cd on P (+), 1.81 eV for P on Cd (+), 1.86 eV for interstitial Cd (+, spin 1/2), 2.47 eV for interstitial P (+), 2.57 eV for the P₃ vacancy (+) and 2.89 eV for interstitial Ge (+, spin 1/2). Where a defect costs more at a greater charge, by these energies it never takes that charge with the Fermi level in the gap. P on Ge (+) has 4 P at 2.15 to 2.27 Å, where Ge had 4 P at 2.31 to 2.37 Å.", "n-type limit: 0.14 eV, counted from the conduction-band bottom into the gap. With the Fermi level there, the Cd vacancy (2−) and Ge on P (−) cost nothing. By HSE06's edges that is too near the edge to tell whether n-type doping is hindered. This is with chemical potentials, counted from the elements at 0 K, of −0.41 eV for Cd, −0.07 eV for Ge and −0.10 eV for P, in equilibrium with solid CdP₂ from the Materials Project and solid CdGeP₂ from the Materials Project.", "In that growth, with the Fermi level at the conduction-band bottom, the formation energies, in the order in which the acceptors would pin it, are −0.27 eV for the Cd vacancy (2−), −0.14 eV for Ge on P (−), −0.06 eV for Cd on Ge (2−), 0.73 eV for the P vacancy (3−), 0.77 eV for the P vacancy (2−, spin 1/2), 1.25 eV for Cd on P (3−), 1.92 eV for the Ge vacancy (4−), 1.67 eV for the Ge vacancy (3−, spin 1/2), 1.15 eV for Cd on P (2−, spin 1/2), 1.73 eV for P on Cd (3−), 1.22 eV for Ge on Cd (2−), 1.88 eV for the P₃ vacancy (3−), 1.40 eV for the Ge vacancy (2−), 0.86 eV for P on Cd (−), 1.03 eV for the P vacancy (−), 1.08 eV for Cd on P (−), 2.19 eV for interstitial Ge (2−), 2.23 eV for the P₃ vacancy (2−, spin 1/2), 3.34 eV for interstitial P (3−), 1.14 eV for P on Ge (−), 4.81 eV for interstitial Ge (4−), 1.30 eV for Ge on Cd (−, spin 1/2), 1.83 eV for interstitial P (−), 3.72 eV for interstitial Cd (2−), 2.33 eV for the Ge vacancy (−, spin 1/2), 2.60 eV for the P₃ vacancy (−) and 2.66 eV for interstitial Ge (−, spin 1/2). Where a defect costs more at a greater charge, by these energies it never takes that charge with the Fermi level in the gap. For a lower form of interstitial Cd (2−) there is only a rough estimate from PBEsol, by which it would pin the Fermi level later. Around the Cd vacancy (2−), its 4 nearest P (at first 2.60 to 2.67 Å away) move by up to 0.1 Å outwards and 0.2 Å inwards.", "The Cd vacancy (2+), the Cd vacancy (+), the Ge vacancy (4+), the Ge vacancy (3+), the P vacancy (3+), the P vacancy (2+), the P₃ vacancy (3+), the P₃ vacancy (2+), interstitial Cd (4+), interstitial Cd (3+), interstitial Ge (4+), interstitial Ge (3+), interstitial P (2+), Cd on Ge (2+), Cd on Ge (+), Cd on P (5+), Cd on P (4+), Ge on Cd (4+), Ge on Cd (3+), Ge on P (3+), Ge on P (2+), P on Cd (3+), P on Cd (2+), P on Ge (3+) and P on Ge (2+) are left out, since each doesn't hold that charge here, and takes electrons from the valence band or from distant atoms. The Cd vacancy (4−), the Cd vacancy (3−), interstitial Cd (4−), interstitial Cd (−), interstitial Cd (3−), interstitial Ge (3−), interstitial P (2−), Cd on Ge (4−), Cd on Ge (3−), Ge on Cd (4−), Ge on Cd (3−), Ge on P (3−), Ge on P (2−), P on Cd (5−), P on Cd (2−), P on Cd (4−), P on Ge (3−) and P on Ge (2−) are left out, since each doesn't hold that charge here, and gives electrons to the conduction band or to distant atoms. Whether a defect holds a charge was tested only in PBEsol or r²SCAN, so a state that is left out might be held with the Fermi level between r²SCAN's band edge and HSE06's. Both limits lie beyond r²SCAN's own band edges, so such a state could pin the Fermi level sooner. A hole or an electron in a wide orbital that is made of a band's own states is taken to move with that band's edge from r²SCAN to HSE06. The formation energies above include that change, which is 0.48 eV for interstitial P (3+), 0.48 eV for Cd on P (+), 0.95 eV for Cd on P (3+), 0.71 eV for Cd on P (2+, spin 1/2), 0.48 eV for Ge on Cd (2+), 0.24 eV for Ge on Cd (+, spin 1/2), 0.48 eV for Ge on P (+), 0.24 eV for the Ge vacancy (−, spin 1/2), 0.31 eV for interstitial Cd (2−), 0.31 eV for interstitial P (3−) and 0.16 eV for Ge on Cd (−, spin 1/2).", "The remaining notes are on the crystal's structure and ground state.", "At its size, the gap in r²SCAN is typically 20 to 40% too narrow, by our tests, and can be under half the real one."]}, "run_times": {"this_property": ["Our DFT code, r²SCAN single point (28 atoms, 18 k-points): 19 s on 4 vCPUs (AMD EPYC).", "Our DFT code, HSE06 single point with band energies (28 atoms, 24 k-points, bands at 6 k-points): 4.4 min on 32 vCPUs (AMD EPYC).", "Our DFT code, r²SCAN single point with band energies (28 atoms, 32 k-points, bands at 4 k-points): 36 s on 4 vCPUs (AMD EPYC).", "Our DFT code, r²SCAN DFPT Γ-point phonons, permittivity and Born charges with their ground state (28 atoms, 48 k-points, 320-point k-mesh for the density and further k-points of its own for the field's response): 7.6 min on 16 vCPUs (AMD EPYC).", "pydefect, finite-size charge corrections, 248 runs: 2 to 3 s each on 4 vCPUs, summing to 8.3 min.", "Its runs, timed or not, include those on the perfect crystal, and any on an element, but not those behind its hull of competing phases."]}}